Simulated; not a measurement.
{"formula": "Cu6GeTaS8", "space_group": "P6_3mc", "property": "electric field gradients and quadrupole couplings", "method": {"name": "r²SCAN", "program": "dft", "known_error": "In our tests on 74 crystals, 83 quadrupole couplings of various elements lay typically 10% from the measured ones, and within 25% four times in five, though small ones can be far off."}, "notes": ["The gradients are for atoms at rest. Vzz is the tensor's principal value of largest size. A coupling is the size of eQVzz/h, for the isotope's tabulated quadrupole moment Q (Stone, IAEA, INDC(NDS)-0833, 2021). A site's number counts its element's sites in the structure's order.", "Spin–orbit coupling is left out, which can move the gradients at and beside Ta. In our tests it moved some heavy elements' by next to nothing, and Bi's in Bi₂Se₃ by over half."], "caution": "Some of these results are doubtful; see the notes after them.", "values": {"sites": {"Cu1": {"Vzz_1e21_V_per_m2": -3.01, "asymmetry": 0.61, "Vzz_axis": "at 44° to its shortest bond (to S)", "isotope": "63Cu", "quadrupole_coupling_size_MHz": 16.0, "highest_NQR_line_MHz": 8.5}, "Cu2": {"Vzz_1e21_V_per_m2": -2.76, "asymmetry": 0.41, "Vzz_axis": "at right angles to c", "isotope": "63Cu", "quadrupole_coupling_size_MHz": 14.7, "highest_NQR_line_MHz": 7.55}, "Ge": {"Vzz_1e21_V_per_m2": -0.29, "asymmetry": 0.0, "isotope": "73Ge", "quadrupole_coupling_size_MHz": 1.35, "highest_NQR_line_MHz": 0.225}, "Ta": {"Vzz_1e21_V_per_m2": 1.16, "asymmetry": 0.0, "isotope": "181Ta", "quadrupole_coupling_size_MHz": 89.2, "highest_NQR_line_MHz": 19.1}, "S1": {"Vzz_1e21_V_per_m2": 13.4, "asymmetry": 0.0, "isotope": "33S", "quadrupole_coupling_size_MHz": 22.5, "highest_NQR_line_MHz": 11.2}, "S2": {"Vzz_1e21_V_per_m2": -4.5, "asymmetry": 0.0, "isotope": "33S", "quadrupole_coupling_size_MHz": 7.55, "highest_NQR_line_MHz": 3.77}, "S3": {"Vzz_1e21_V_per_m2": 13.1, "asymmetry": 0.06, "isotope": "33S", "quadrupole_coupling_size_MHz": 21.9, "highest_NQR_line_MHz": 11.0}, "S4": {"Vzz_1e21_V_per_m2": -4.77, "asymmetry": 0.11, "isotope": "33S", "quadrupole_coupling_size_MHz": 8.0, "highest_NQR_line_MHz": 4.01}}}, "structure": {"cell": {"a": 7.51, "c": 12.418}, "sites": [["Cu", "6c", 0.1595, 0.8405, 0], ["Cu", "6c", 0.495, 0.505, 0.2455], ["Ge", "2a", 0, 0, 0.2465], ["Ta", "2b", "1/3", "2/3", 0.8741], ["S", "2a", 0, 0, 0.4282], ["S", "2b", "1/3", "2/3", 0.6885], ["S", "6c", 0.1645, 0.8355, 0.1827], ["S", "6c", 0.5004, 0.4996, 0.9353]], "relaxed_in": "r²SCAN", "starting_structure": "a guess, made by putting other elements into another crystal's structure, and relaxing or resizing it with learned potentials"}, "ground_state": {"method": "r²SCAN", "program": "dft", "energy_above_hull_meV_per_atom": 21, "magnetic_order": "none"}, "notes_on_the_results": {"notes": ["By Löwdin's projections, Cu1's d orbitals hold 9.72 electrons, and dxy + dx²−y² − (dxz + dyz)/2 − dz² is −0.02, with z along the axis of Vzz; Cu2's d orbitals hold 9.72 electrons, and dxy + dx²−y² − (dxz + dyz)/2 − dz² is −0.02, with z along the axis of Vzz. These counts move charge from anions to cations, so they compare only between sites with like neighbours, and to about 0.03 electron. A positive imbalance makes Vzz more positive, but uneven p orbitals, which aren't counted, often outweigh it.", "At Ge, Ta, S1, S2, S3 and S4, a coarser mesh of k-points may change the gradient by up to a quarter, or by 0.04 × 10²¹ V/m² where it is small.", "The remaining notes are on the crystal's structure and ground state.", "The ground state's Fermi level lies about 0.3 eV below a gap of about 1.0 eV, with 2 holes between them for every 32 atoms."]}, "run_times": {"this_property": ["r²SCAN single point with electric field gradients, 2 runs (32 atoms): 61 s (144 k-points) and 64 s (245 k-points) on 16 vCPUs (Intel Xeon).", "r²SCAN single point (32 atoms, 196 k-points): 79 s on 16 vCPUs (Intel Xeon).", "Together these used 54 vCPU-minutes."]}}